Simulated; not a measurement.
{"formula": "RbEu3F10", "space_group": "Fm-3m", "property": "magnetic ordering temperature, exchange couplings and magnons", "method": {"name": "r²SCAN+U (U = 5.4 eV on Eu) linear response, with a classical Monte Carlo", "program": "The DFT code and UppASD 6.0.2", "known_error": "Our tests had too few crystals with such spins to give its error."}, "notes": ["These values belong to the calculated collinear order, which may well not be the real one, and another order would have others.", "The spins are turned slightly, with all the electrons free to relax, and the energy is mapped on E = −Σ J e·e over pairs of unit vectors, so a positive J favours parallel spins.", "The response is on a k-mesh of 64 points, with 292 empty bands and a smearing of 0.05 eV.", "The Curie–Weiss temperature is much rougher than an ordering temperature, and can have the wrong sign where couplings compete.", "With the same couplings, quantum spins S would have mean-field and Curie–Weiss temperatures (S + 1)/S times as large as these classical ones.", "The model leaves out the spins' dipolar energy, which matters where they order at a few kelvin.", "With a U the couplings and magnons may still be too strong. Classical spins order too low, which can hide that in the temperature.", "The remaining notes are on the crystal's structure and ground state.", "r²SCAN puts Eu's filled 4f levels too high, which narrows the gap of a compound of divalent Eu or closes it, and its volume can be 5% too small. It also binds trivalent Eu too weakly, by about 0.6 eV for each Eu atom beyond its usual error, in our test against measurement.", "Beside the open 4f shell of trivalent Ce, Eu or Yb, the gap in r²SCAN usually opens at the 4f levels, and was 4 to 8 times too narrow in our tests on five oxides.", "r²SCAN can choose the wrong magnetic order, or give one to a crystal that really has none."], "caution": "Some of these results are doubtful; see the notes after them.", "values": {"curie_temperature_K": null}, "structure": {"cell": {"a": 11.85}, "sites": [["Rb", "8c", 0.25, 0.25, 0.25], ["Eu", "24e", 0.2601, 0, 0], ["F", "32f", 0.3886, 0.3886, 0.3886], ["F", "48h", 0, 0.1652, 0.1652]], "relaxed_in": "r²SCAN", "starting_structure": "a measured one from the Crystallography Open Database"}, "ground_state": {"method": "r²SCAN", "program": "dft", "energy_above_hull_meV_per_atom": 0, "magnetic_order": "ferromagnetic", "kind_of_order_is_decided_in_this_method": false}, "notes_on_the_results": {"notes": ["None of the figures below is given as a value, since its Eu has the moment of the trivalent ion, whose real orbital moment cancels its spin, so that the real crystal may lack the model's spins on Eu.", "In this calculation it is an insulator. Its spins are Eu 6.00 μB, with what they induce around them.", "The chief couplings in meV, each with the first atom's number of such neighbours: Eu–Eu −0.02 (4 at 4.02 Å), −0.14 (4 at 4.36 Å).", "All of one atom's couplings add up to: Eu −0.67 meV. The model fades them out between 7 and 14 Å, and each sum is of the faded ones, though the chief couplings are given whole.", "Cooled in UppASD, the model ends in a spiral or canted state, 0.50 meV per spin below this order. In that state the Eu–Eu pairs at 4.02 Å that are parallel in this order have a mean cosine of −0.50, and the Eu–Eu pairs at 4.36 Å that are parallel in this order have a mean cosine of −0.50.", "In a classical Monte Carlo (UppASD) the cooled state orders at 0.26 K, against 1.3 K in mean field. That state isn't the collinear order that was calculated. Couplings from small turns may not hold so far from the calculated order, so they suggest only that turning some spins would lower it. The Curie–Weiss temperature is −2.6 K for these classical spins.", "In our tests this response put near neighbours' couplings up to about 4 meV too far in favour of the order that it started from. With couplings as weak as these, that can decide whether the order is stable, and raise its temperature and its magnons' energies and speeds.", "The remaining notes are on the crystal's structure and ground state.", "Its Eu has a moment of about 6 μB, which marks it as trivalent, or nearly so. The real trivalent ion has no moment in its ground state, since its orbital moment, which is left out here, cancels its spin. r²SCAN also puts its one empty majority-spin 4f level at or just above the Fermi level, which closes any real gap or makes it far too narrow.", "The magnetic order is undecided, since the lowest states are too close to rank with confidence."]}, "run_times": {"this_property": ["r²SCAN+U single point (28 atoms, 4×4×4 k-mesh, spin-polarised, light settings): 20 s on 4 vCPUs (AMD EPYC).", "r²SCAN+U single point with exchange couplings (28 atoms, 4×4×4 k-mesh, spin-polarised): 6.0 min on 16 vCPUs (AMD EPYC).", "UppASD, classical Heisenberg Monte Carlo temperature scan with the model's ground state (6 spins and 504 couplings per cell, supercells of some thousands of spins): 27 s on 16 vCPUs (AMD EPYC).", "Together these used 1.7 vCPU-hours."]}}